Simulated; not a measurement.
{"formula": "Sr2CaO3", "space_group": "P-3m1", "property": "point defect", "of": {"defect": "N on O's site", "site": ["O", "2d", "1/3", "2/3", 0.8459]}, "method": {"name": "HSE06 supercell at one k-point, with the atoms held where r²SCAN left them after a search in PBEsol, and corrected for its size, with a higher spin's energy counted from its closed shell's by a second code", "program": "VASP 6.6.1, with our DFT code for the band gap and the permittivities, our DFT code for the energy of a higher spin against its closed shell, and pydefect 0.10.1 for the correction", "known_error": "Only two deep acceptors' levels were checked, which were 0.06 and 0.13 eV deeper than measured. None of those checks against measurement had a state whose energy was counted from its closed shell's by a second code, as one is here."}, "notes": ["The remaining notes are on the crystal's structure and ground state.", "The gap in r²SCAN is typically 20 to 30% too narrow, by our tests."], "caution": "Some of these results are doubtful; see the notes after them.", "structure": {"cell": {"a": 3.561, "c": 8.746}, "sites": [["Sr", "2d", "1/3", "2/3", 0.327], ["Ca", "1a", 0, 0, 0], ["O", "1b", 0, 0, 0.5], ["O", "2d", "1/3", "2/3", 0.8459]], "relaxed_in": "r²SCAN", "starting_structure": "a calculated one from the Open Quantum Materials Database"}, "values": {"host_band_gap_eV": 4.87, "stable_charges": null, "transition_levels": [{"charges": "+3/+2", "above_valence_band_eV": null, "below_conduction_band_eV": null}, {"charges": "+2/+1", "above_valence_band_eV": null, "below_conduction_band_eV": null}, {"charges": "+1/0", "above_valence_band_eV": null, "below_conduction_band_eV": null}, {"charges": "0/-1", "above_valence_band_eV": 2.54, "below_conduction_band_eV": 2.33}]}, "ground_state": {"method": "r²SCAN", "program": "our DFT code", "energy_above_hull_meV_per_atom": 25, "magnetic_order": "none"}, "notes_on_the_results": {"notes": ["Charges from +3 to −1 were calculated, in a supercell of 54 atoms whose images lie 10.7 Å apart. There, at one mean-value k-point, away from Γ, VASP relaxed 20 defect structures with PBEsol, and then, with r²SCAN, the best at each charge that the defect held. A relaxation stops, often at its first step in the second functional, once it is predicted to gain under 4 meV more in the first or 8 meV in the second, and that gain is counted. One that runs out of steps may have up to 50 meV left. The size correction (after Kumagai and Oba) uses a static permittivity of 16.2 to 16.4 by axis. Of two sites it is on the one that is lowest at a charge of −1, by 0.09 eV in PBEsol. Its other charges were started only there, and on another site its levels may differ.", "VASP then ran HSE06 on five of the defect's structures and on the perfect cell, with the atoms held. Those are the states that were stable in r²SCAN or might become so, and the hybrid hasn't tested any other charge. The valence-band top is the perfect cell's highest level, moved by r²SCAN's step from its k-point to the true top, and the gap of 4.9 eV is HSE06's by our DFT code.", "The level (0/−1) lies 2.54 eV above the valence-band top and 2.33 eV below the conduction-band bottom.", "At a charge of −1, it has 3 Ca at 2.41 Å and 3 Sr at 2.52 Å, where O had 3 Ca at 2.46 Å and 3 Sr at 2.55 Å. At a charge of 0, with one unpaired electron and 87% of the atoms' spin on one N, it has 3 Ca at 2.49 Å and 3 Sr at 2.60 Å, where O had 3 Ca at 2.46 Å and 3 Sr at 2.55 Å. At a charge of +1, with two unpaired electrons and 83% of the atoms' spin on one N, it has 3 Ca at 2.52 to 2.60 Å and 3 Sr at 2.65 to 2.72 Å, where O had 3 Ca at 2.46 Å and 3 Sr at 2.55 Å. At a charge of +2, with one unpaired electron and 92% of the atoms' spin on one N and one O, it has 1 O at 1.39 Å, 3 Ca at 2.45 to 2.64 Å and 1 Sr at 2.67 Å, where O had 3 Ca at 2.46 Å and 3 Sr at 2.55 Å (of which 2 Sr are now 3.01 Å away), and lies 0.6 Å off the site, and one O atom has moved 1.4 Å towards the defect's site. At a charge of +3, with two unpaired electrons and 84% of the atoms' spin on one N and one O, it has 1 O at 1.29 Å and 2 Ca at 2.37 Å, where O had 3 Ca at 2.46 Å and 3 Sr at 2.55 Å (of which 3 Sr are now 2.90 to 3.53 Å away and 1 Ca is now 2.82 Å away), and lies 1.1 Å off the site, and one O atom has moved 1.0 Å towards the defect's site.", "Where a closed shell's last filled and first empty orbitals lay close in energy and were at least partly localised, our DFT code relaxed it in r²SCAN both without spin and as a triplet. For the charge of +3, where they lay 0.28 eV apart, the triplet was then relaxed in VASP too, and there it lies 0.73 eV lower than the closed shell, and so takes its place. Our DFT code then ran HSE06 on both spins, each held at its own structure in r²SCAN. The higher spin's energy is VASP's for the closed shell plus our DFT code's difference, and its atoms' spins are our DFT code's, by Hirshfeld's partition. In HSE06 the triplet at +3 is 0.86 eV lower than the closed shell, and takes its place. No state with opposed spins and no net moment was sought.", "At a charge of +3, HSE06 leaves a force of 1.1 eV/Å, net of any in the perfect cell, on an atom, so that state might gain up to some tenths of an eV by relaxing.", "Each charge's spin was chosen at a k-point that splits degenerate levels, and in PBEsol unless another came close there or a triplet was run as above, so a higher one may be the true one. Only the nearest neighbours are listed, so longer bonds may be left out.", "The charge +1 came out stable by no more than this method's error, so it may not be stable at all. HSE06 often makes so wide a gap too narrow, by a few tenths of an eV or, in the widest, by over 2 eV, so levels may lie further from one edge or both than is given, and one just inside the true gap may be missed.", "With two or more holes, this defect may have a lower structure than the search found, since the atoms around it can then bond or move in more ways than were tried. So the values that this is likeliest to change aren't given, and the others are for the structures that were found."]}, "run_times": {"this_property": ["Our DFT code, r²SCAN single point (6 atoms, 144 k-points): 5 s on 4 vCPUs (AMD EPYC).", "Our DFT code, HSE06 single point with band energies (6 atoms, 81 k-points, bands at 1 k-point): 13 s on 16 vCPUs (AMD EPYC).", "Our DFT code, r²SCAN single point with band energies (6 atoms, 243 k-points, bands at 4 k-points): 5 s on 4 vCPUs (AMD EPYC).", "Our DFT code, r²SCAN DFPT Γ-point phonons, permittivity and Born charges with their ground state (6 atoms, 144 k-points, further k-points of its own for the field's response): 26 s on 4 vCPUs (AMD EPYC).", "pydefect, finite-size charge corrections, 29 runs: 2 to 4 s each on 4 vCPUs, summing to 65 s.", "Our DFT code, r²SCAN relaxation of a supercell's atoms, to compare its spins, 2 runs (54 atoms, 1 k-point): 43 s (2 steps) and 94 s (spin-polarised, 3 steps) on 4 vCPUs (Intel Xeon).", "Our DFT code, HSE06 single point of a supercell, to compare its spins, 2 runs (54 atoms, 1 k-point): 7.0 min (spin-polarised) and 8.6 min on 4 vCPUs (Intel Xeon).", "Its runs, timed or not, include those on the perfect crystal, and the semilocal search for the defect's structures."]}}